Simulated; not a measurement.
{"step": "SiH3OH* → SiH3* + OH*", "face": "Ru(10-15)", "about": "Part of a network of reactions for the thermal atomic layer deposition of Ru on itself. The slab was cut from the crystal at rev-vdW-DF2's lattice (a = 2.711, c = 4.276 Å), and is 7.2 Å thick, with its lowest 50% of atoms held. It has narrow (0001) terraces, between steps of both close-packed sorts. In rev-vdW-DF2's tests of this slab with Cl, CO and an adatom, a finer k-mesh than the energies' moved an energy of adsorption by up to 0.01 eV (0.6%), a wider cell (where the site was the same) by 0.01 eV (0.6%), and more held layers by 0.13 eV (7.0%), where the percentages are of those energies' mean size.", "method": "Plane-wave PAW DFT in our DFT code. rev-vdW-DF2 made the structures and vibrations, from starts that learned potentials proposed, and r²SCAN+rVV10, optB88-vdW and RPBE are single points on those structures. optB88-vdW is close kin to rev-vdW-DF2, so their agreement shows little, and RPBE has no dispersion, so it binds large fragments too weakly. A star marks what is adsorbed. Each fragment is alone in its cell on a clean face, where a film that grows is crowded and rough. Energies are electronic, with no zero-point energy unless they say so. The slab is Ru80, with its lowest 40 atoms held, in a cell of 1.35 nm² by 22.5 Å, with a dipole correction. Its k-mesh is 2×2 shifted for structures and 3×3 for energies, which are extrapolated from a Gaussian smearing of 0.2 eV. Each energy had a search for lower electronic states. rev-vdW-DF2's also tested for a magnet, and the other methods have spin only where it found one. Wavenumbers are with the slab held still, so by the reduced mass the stretch of a bond to one of its atoms is too low, by up to about half where that atom is much the lighter. Reactants and products are each at their lowest found, and apart, from runs that aren't among those timed here. For a metal complex that any cycle doses, a whole silane, H2, O2, O3 and N2O, that is only among the forms in which it lands from the gas. Free molecules and solids were relaxed in rev-vdW-DF2 too, in cells and meshes of their own, and each method has one cutoff for them and the slab. Atoms count as bonded within 1.22 times the sum of their covalent radii plus 0.1 Å, and hollows of different stacking aren't told apart.", "search": "The learned potential PET-MAD began 18 scans and 40 guesses with the bonds half made, and refined the lowest, which it also tried at 24 other places. Another learned potential climbed from 32 copies of the lowest tops. DFT tried 2 of the lowest paths, and a lower one may exist. Moves between sites and conformers are taken to be faster than the step. One calculator jumped between all these structures, which is the likely cause of any warning on its trajectory's energy.", "known_errors": ["Against 15 barriers of small molecules on Ru, Rh, Ir and NiAl, derived from measurements (three are those of functionals that match molecular beams, one of them RPBE), the mean absolute error was 0.41 eV (46% of the mean size) in rev-vdW-DF2, 0.50 (55%) in r²SCAN+rVV10, 0.35 (39%) in optB88-vdW and 0.16 (18%) in RPBE. On average rev-vdW-DF2 put the 7 from the gas 0.56 eV (77%) too low, the 5 splittings on the surface 0.29 eV (31%) too low and the 3 recombinations 0.28 eV (22%) too high. In rev-vdW-DF2, 29 differences between them of over 0.2 eV (0.87 on average) were 58% off, and 86% had the right sign. So rev-vdW-DF2 missed our pass mark (0.2 eV and 25%, with differences under 50% off and 85% right in sign). RPBE met it. Trends between faces are barely tested. No measured case had a halogen, a precursor or a large ligand, or was on Mo or a silicide.", "A random 162 steps were searched again on PET-MAD alone, about three times as hard and from another seed. In rev-vdW-DF2 its top was over 0.1 eV lower (about 14% of a typical barrier) in 24, and that much higher in 11. Only 10 of the lower ones were converged saddles that lead to the products, and those were at most 0.5 eV lower.", "As a test of the program alone, VASP made r²SCAN+rVV10 single points on the same structures for 1099 steps of smaller fragments without spin. Its barriers differed from our DFT code's by a mean 0.004 eV (0.6% of their mean size), and by at most 0.03."], "outcome": "On the lowest proposed path DFT couldn't converge this step's saddle, so the barrier is only an estimate, which may be too high or too low. The top is no stationary point: DFT relaxed it with its reacting coordinates held where PET-MAD's path was highest, and with springs on any other bond within the adsorbate that was about to part. ", "in_rev-vdW-DF2": {"apart": {"OH*": "O to 2 Ru", "SiH3*": "Si to 3 Ru; H to 1 Ru (×2)"}, "at_the_top": {"bonds_to_the_slab_Å": {"O1–Ru(s)": [2.19], "Si3–Ru(s)": [2.33, 2.37, 2.5], "H4–Ru(s)": [1.71], "H5–Ru(s)": [1.71]}, "own_bonds_Å": {"O1–H2": 0.98, "Si3–H4": 1.77, "Si3–H5": 1.77, "Si3–H6": 1.48}, "bader_charge_e": -0.21, "bader_charges_e": {"O1": -1.07, "H2": 0.52, "Si3": 1.71, "H4": -0.38, "H5": -0.37, "H6": -0.61}, "work_function_eV": {"clean": 4.87, "with_it": 4.86}, "d_band_centre_of_the_bonded_atoms_when_clean_eV": -1.39, "largest_move_of_a_slab_atom_Å": 0.14, "wavenumbers_cm-1": "248i 90 160 167 307 316 351 388 572 600 664 790 873 882 1653 1672 2181 3489", "structure_Å": "O1 0.00 0.00 0.99; H2 0.23 -0.94 1.17; Si3 -2.29 -0.11 1.40; H4 -3.20 -1.62 1.64; H5 -3.60 1.06 1.63; H6 -1.82 -0.04 2.81; Ru(s) -1.18 -0.05 -0.84; Ru(s) -3.57 1.16 -0.07; Ru(s) -3.25 -1.71 -0.07"}}, "notes": ["SiH3OH* has no energy, as it relaxed to SiHOH* + 2 H*."], "doubts": ["Some of these results are doubtful; see the notes after them."], "notes_on_the_results": {"doubts": ["On PET-MAD the molecule broke as it landed in 37 of 40 tries, so it probably also has a faster way to split than this one."]}, "run_times": ["a search for a fragment's poses with the learned potential PET-MAD (86 atoms): 335 s on 16 vCPUs (AMD EPYC).", "a search for a step's saddles with the learned potential PET-MAD (86 atoms): 1,505 s on 16 vCPUs (Intel Xeon).", "rev-vdW-DF2 search for a saddle and its ends in our DFT code, with the learned potential PET-MAD choosing the steps, 2 runs (86 atoms): 540 to 2,186 s each on 16 vCPUs (AMD EPYC).", "rev-vdW-DF2 relaxation of a slab in our DFT code (80 atoms): 45 s on 16 vCPUs (AMD EPYC).", "rev-vdW-DF2 single point on a slab in our DFT code, with a search for lower electronic states, 3 runs (80 to 86 atoms): 29 to 1,203 s each on 16 vCPUs (AMD EPYC, Intel Xeon).", "r²SCAN+rVV10 single point on a slab in our DFT code, with a search for lower electronic states, 2 runs (80 to 86 atoms): 156 to 425 s each on 16 vCPUs (AMD EPYC, Intel Xeon).", "optB88-vdW single point on a slab in our DFT code, with a search for lower electronic states, 2 runs (80 to 86 atoms): 54 to 68 s each on 16 vCPUs (AMD EPYC).", "RPBE single point on a slab in our DFT code, with a search for lower electronic states, 2 runs (80 to 86 atoms): 37 to 53 s each on 16 vCPUs (AMD EPYC).", "searches for saddles and their ends with a learned potential, and not DFT (86 atoms): 40 s on one shared H100.", "rev-vdW-DF2 force constants of an adsorbate by finite differences in our DFT code (86 atoms): 1,775 s on 16 vCPUs (Intel Xeon)."]}